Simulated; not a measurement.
{"formula": "Mn3Ni12Zn", "space_group": "P4/mmm", "property": "magnetic ground state among collinear orders", "method": {"name": "r²SCAN", "program": "dft", "known_error": "On metals of V to Ni other than oxides and halides in our tests, it told rightly whether a magnet has a net moment or is an antiferromagnet in 82 of 96, made strong magnets' net moments 14% too large on average, and gave moments to 13 of 22 that have no magnetic order. Its competing phases and elements may have used any of our builds. Put on one zero, their energies agreed within 0.13 meV per atom in nine of ten, but about one magnetic run in fifty ended in another state."}, "notes": ["The moments are spins alone, and a site's is that within a sphere whose radius is about 0.4 of its atom's shortest bond.", "A label such as Mn1 counts that element's sites, in the structure's order.", "Moments that are too large can reverse the polarisation's sign, as they do in iron.", "In our tests r²SCAN made most magnetic metals' net moments too large, a few by over half. A weak moment can be several times too large, and even a large one may not be real."], "caution": "Some of these results are doubtful; see the notes after them.", "structure": {"cell": {"a": 3.545, "c": 14.143}, "sites": [["Mn", "1a", 0, 0, 0], ["Mn", "2g", 0, 0, 0.2512], ["Ni", "1c", 0.5, 0.5, 0], ["Ni", "1d", 0.5, 0.5, 0.5], ["Ni", "2h", 0.5, 0.5, 0.2511], ["Ni", "4i", 0, 0.5, 0.1254], ["Ni", "4i", 0, 0.5, 0.3761], ["Zn", "1b", 0, 0, 0.5]], "relaxed_in": "r²SCAN", "starting_structure": "a calculated one from the Alexandria database"}, "values": {"magnetic_order": "ferromagnetic", "kind_of_order_is_decided_in_this_method": true, "net_moment_μB_per_formula_unit": 17.75, "magnetisation_T": 1.16, "site_moments_μB": {"Mn1": 3.53, "Mn2": 3.52, "Ni1": 0.77, "Ni2": 0.46, "Ni3": 0.72, "Ni4": 0.75, "Ni5": 0.58, "Zn": -0.04}, "spin_polarisation_at_fermi_level_percent": -49, "list_of_orders": [{"order": "parallel spins", "energy_meV_per_magnetic_atom": 0}, {"order": "spins opposed in none of the Mn1–Mn1 pairs at 3.55 Å, none of the Mn1–Mn2 pairs at 3.55 Å and all of the Mn2–Mn2 pairs at 7.04 Å", "energy_meV_per_magnetic_atom": 6.4}, {"order": "spins opposed in 1/4 of the Mn1–Mn1 pairs at 3.55 Å, none of the Mn1–Mn2 pairs at 3.55 Å and none of the Mn2–Mn2 pairs at 7.04 Å", "energy_meV_per_magnetic_atom": 41}, {"order": "spins opposed in all of the Mn1–Mn1 pairs at 3.55 Å, none of the Mn1–Mn2 pairs at 3.55 Å and none of the Mn2–Mn2 pairs at 7.04 Å", "energy_meV_per_magnetic_atom": 82}]}, "ground_state": {"method": "r²SCAN", "program": "dft", "energy_above_hull_meV_per_atom": 6}, "notes_on_the_results": {"notes": ["By their coarse meshes of k-points, the list's energies can be several meV off.", "The polarisation is averaged over about 0.1 eV, and is negative since it favours the minority spin.", "This is the lowest state found from 15 collinear starts. The list's distances and energies, per magnetic atom, are from rougher runs with fewer k-points, on the structure relaxed from parallel spins. With the full k-points, and relaxed only where that promised a gain, the best other state lies 6.7 meV per magnetic atom higher. The list leaves out further states, from +55 up. The atoms that count as magnetic here are all of the Mn and 11/12 of the Ni."]}}